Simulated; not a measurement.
{"formula": "In2CrZr2S6", "space_group": "C2/m", "property": "orbital make-up of the electronic states", "method": {"name": "r²SCAN, with Löwdin's projections of the states", "program": "our DFT code", "known_error": "In our tests on 61 crystals, our DFT code and VASP agreed within 0.05 eV on a centre and 1 point on a share nine times in ten, but another choice of orbitals often changes a share by 10 to 60% of itself, and typically moves a centre by 0.1 eV, or by 0.3 for an early metal's d and 0.7 for a metal's p."}, "notes": ["Our DFT code projects the states on free atoms' orbitals, made orthogonal by Löwdin's method, and our own script averages over energy, so counts and shares are approximate.", "A shell's centre is the mean energy of the middle 80% of its filled states, over all its element's atoms, and its marks are the means around their 10% and 90% points. Its count includes its share of the bonds, so a formally empty shell has one too.", "Energies are from the valence-band top, and states are counted down to −17 eV. A shell may have gaps between its marks, so its centre is a mean and needn't be a level. Weight in a distant band can pull a mark far out, and the centre too.", "The shares of the highest filled and the lowest empty state are means over any states that are degenerate with them. Those within 0.3 eV can differ, since a flatter band nearby can outweigh that state.", "The rest of the states lies in shells that aren't named, such as most elements' outer s, or in no orbital, as between the atoms. Most metals' empty p shells aren't projected on, so their neighbours' counts and shares take in part of that weight.", "These states are calculated without spin–orbit coupling, which would split In 5p.", "The remaining notes are on the crystal's structure and ground state.", "r²SCAN can choose the wrong magnetic order, or give one to a crystal that really has none."], "caution": "The crystal's structure or ground state is in some doubt; see the notes after the results.", "values": {"filled_shells": {"In 5s": {"electrons_per_atom": 1.8, "centre_eV": -4.01, "lower_mark_eV": -6.7, "upper_mark_eV": -1.5}, "In 5p": {"electrons_per_atom": 1.0, "centre_eV": null, "lower_mark_eV": null, "upper_mark_eV": -2.6}, "Cr 3d": {"electrons_per_atom": 4.7, "centre_eV": -2.5, "lower_mark_eV": -5.1, "upper_mark_eV": -0.8}, "Zr 4d": {"electrons_per_atom": 2.6, "centre_eV": null, "lower_mark_eV": null, "upper_mark_eV": -1.9}, "S 3p": {"electrons_per_atom": 4.7, "centre_eV": -4.03, "lower_mark_eV": -5.8, "upper_mark_eV": -2.3}}, "shares_within_0.3_eV_of_the_valence_band_top_percent": {"Cr 3d": 46, "S 3p": 21, "Zr 4d": 20, "In 5p": 6, "In 5s": 2, "the rest": 5}, "shares_within_0.3_eV_of_the_conduction_band_bottom_percent": {"Zr 4d": 56, "Cr 3d": 16, "S 3p": 13, "In 5p": 7, "the rest": 8}, "shares_of_the_highest_filled_state_percent": {"Cr 3d": 42, "Zr 4d": 27, "S 3p": 23, "In 5p": 3, "In 5s": 1, "the rest": 4}, "shares_of_the_lowest_empty_state_percent": {"Zr 4d": 66, "In 5p": 13, "S 3p": 8, "Cr 3d": 4, "the rest": 9}}, "structure": {"cell": {"a": 6.346, "b": 11.029, "c": 7.746, "beta": 105.43}, "sites": [["In", "4g", 0, 0.1656, 0], ["Cr", "2c", 0, 0, 0.5], ["Zr", "4h", 0, 0.33, 0.5], ["S", "4i", 0.26, 0, 0.3156], ["S", "8j", 0.2359, 0.1672, 0.6986]], "relaxed_in": "r²SCAN", "starting_structure": "a calculated one from the Alexandria database"}, "ground_state": {"method": "r²SCAN", "program": "our DFT code", "energy_above_hull_meV_per_atom": 51, "magnetic_order": "antiferromagnetic"}, "notes_on_the_results": {"notes": ["Part of In 5p lies far down, among the s bands, which pull its lower mark down to −13.9 eV, and can pull its centre too, which comes out at −6.32 eV, so neither is given as a value.", "Part of Zr 4d lies far down, among the s bands, which pull its lower mark down to −11.4 eV, and can pull its centre too, which comes out at −4.74 eV, so neither is given as a value.", "The remaining notes are on the crystal's structure and ground state.", "Calculated moments can open a gap as narrow as this crystal's in one that is really a metal, as r²SCAN's do in TaSe₂, though a real gap may also be wider."]}, "run_times": {"this_property": ["Our DFT code, r²SCAN single point with density of states (22 atoms, 80 k-points, 441-point k-mesh for the density of states, spin-polarised): 69 s on 16 vCPUs (AMD EPYC)."]}}